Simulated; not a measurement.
{"formula": "Rb2TcCl2F4", "space_group": "C2/m", "property": "magnetic ground state among collinear orders", "method": {"name": "r²SCAN", "program": "dft", "known_error": "On insulators without a U in our tests, it told rightly whether a magnet has a net moment or is an antiferromagnet in 124 of 135, missed measured ordered moments by 0.4 μB on average, and gave an order to 9 of 22 that really have none. Its competing phases and elements may have used any of our builds. Put on one zero, their energies agreed within 0.13 meV per atom in nine of ten, but about one magnetic run in fifty ended in another state."}, "notes": ["The moments are spins alone, and a site's is that within a sphere whose radius is about 0.4 of its atom's shortest bond. That holds only a third to three quarters of a 4d or 5d ion's spin."], "caution": "Some of these results are doubtful; see the notes after them.", "values": {"magnetic_order": "antiferromagnetic", "kind_of_order_is_decided_in_this_method": true, "net_moment_μB_per_formula_unit": 0.0, "site_moments_μB": {"Tc": [1.69, -1.69], "F": [0.08, -0.08]}, "list_of_orders": [{"order": "the ground state's order (spins opposed in all of the Tc–Tc pairs at 5.11 Å, none at 6.27 Å and all at 6.72 Å)", "energy_meV_per_magnetic_atom": -1.5}, {"order": "spins opposed in none of the Tc–Tc pairs at 5.11 Å, none at 6.27 Å and all at 6.72 Å", "energy_meV_per_magnetic_atom": -1.2}, {"order": "spins opposed in all of the Tc–Tc pairs at 5.11 Å, all at 6.27 Å and half at 6.72 Å", "energy_meV_per_magnetic_atom": -1.1}, {"order": "spins opposed in none of the Tc–Tc pairs at 5.11 Å, all at 6.27 Å and half at 6.72 Å", "energy_meV_per_magnetic_atom": -0.8}, {"order": "parallel spins", "energy_meV_per_magnetic_atom": 0}]}, "structure": {"cell": {"a": 11.886, "b": 6.275, "c": 5.114, "beta": 92.88}, "sites": [["Rb", "4i", 0.3632, 0, 0.3296], ["Tc", "2a", 0, 0, 0], ["Cl", "4i", 0.1793, 0, 0.8146], ["F", "8j", 0.0529, 0.2267, 0.2342]], "relaxed_in": "r²SCAN", "starting_structure": "a calculated one from the Alexandria database"}, "ground_state": {"method": "r²SCAN", "program": "dft", "energy_above_hull_meV_per_atom": 46}, "notes_on_the_results": {"notes": ["By their coarse meshes of k-points, the list's energies can be several meV off.", "Spins are opposed in all of the Tc–Tc pairs at 5.11 Å and in none at 6.27 Å.", "This is the lowest state found from seven collinear starts. The list's distances and energies, per Tc, are from rougher runs with fewer k-points, on the structure relaxed from parallel spins. With the full k-points, and relaxed only where that promised a gain, this state lies 1.5 meV per Tc below parallel spins. Relaxing this order promised next to no gain, so its structure is the one to which the parallel start relaxed. The list leaves out further states, from −0.3 up.", "Without a U, the gap in r²SCAN of a compound with moments on an open d shell can be several times too narrow."]}}